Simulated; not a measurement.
{"material": "amorphous SiO₂/largely crystalline HfO₂ with an oxide layer of Ti, at 3.6×10¹⁴ cations/cm²", "family": "thinner and thicker dipole layers between amorphous silica and largely crystalline hafnia", "design": {"dopant": "Ti", "codopant": null, "share": 50, "cations": 4}, "added_cations_1e14_per_cm2": {"Ti": 3.63}, "method": "Learned potentials made this structure. NEP89 quenched the two films, and PET-MAD relaxed them, and then, with every mass set to 25 u, melted the middle of the stack at 5000 K, held it at 3200 K for 4.5 ps, cooled it to 1400 K in 9 ps and then to 100 K, and relaxed it. r²SCAN at 500 eV (PAW, Γ point, dipole correction) then relaxed it for up to 12 steps, towards 0.12 eV/Å. Atoms tagged 0 stayed where the potentials put them, and those tagged 2 moved as one body. The undoped stacks' and crystalline oxides' values were calculated beforehand in the DFT code, with the same PAW files. A threshold shift is the vacuum step of a blank, which is the same stack with a layer of HfO₂, less this stack's. The blank's layer has as many cations as this one. What HSE06 adds to the blank is taken from a blank with eight. No cell was tested for whether bonds still join the silica to the hafnia.", "check_against_measurements": "At this dose the method failed its check. With La, Al and Y, mean shifts from the blank were 0.165 V off, where predicting no shift gives 0.166, though the three came out in the measured order. From the stack with no layer, which wasn't the check's zero, they were 0.05 V off. The measured values were interpolated or scaled from other doses, and the other elements and quantities are unchecked at this one. Measured with Ti alone, in other stacks: about +0.25 V for 1 nm of its oxide (Maeng et al., Applied Physics Letters 96, 082905, 2010).", "limits": "There is no silicon channel, gate metal or fixed charge, and the layer was put at the interface by hand. The potentials have no explicit long-range electrostatics. PET-MAD's energies favour large dipoles more than r²SCAN's do, so it probably exaggerates differences between layers. The slab's free faces can set its gap. The melt's height is fixed by an assumed volume for each oxide, which the added thickness mostly repeats.", "note": "This is one small glass. Its step scatters from glass to glass by 0.6 to 1.2 V, depending on the layer, so only the mean of many is a prediction. A state's shares are as the DFT code divides it among the atoms, and another division would give other shares.", "zero_of_the_shifts": "The blank only adds HfO₂ to HfO₂, which should shift nothing, yet its vacuum step lies 0.21 ± 0.05 V from that of the stack with no layer, for an unknown cause. So the zero of these shifts is unsure by about that much, and those from the blank were mostly more negative than the measured ones. This layer's mean shift is negative from the blank and positive from the stack with no layer, so the calculation doesn't show which way it moves a threshold.", "threshold_shift_of_all_cells_V": {"mean": -0.083, "standard_error": 0.065, "cells": 126, "mean_from_the_stack_with_no_layer": 0.122}, "r2SCAN": {"vacuum_step_hafnia_less_silica_eV": -1.484, "slab_gap_eV": 3.126, "highest_filled_state_shares": {"Si": 0.01, "O": 0.95, "Hf": 0.03, "Ti": 0.01}, "lowest_empty_state_shares": {"Si": 0.0, "O": 0.2, "Hf": 0.04, "Ti": 0.75}, "threshold_shift_V": 0.303, "largest_force_left_eV_per_angstrom": 0.095, "dopants": {"Ti": {"effective_coordination_number": 4.1, "oxygen_bond_angstrom": 1.84, "share_of_its_oxygens_on_Si": 0.61, "share_of_its_oxygens_on_Hf": 0.44}}, "Si_O_Si_bridges": 39, "oxygens_on_one_Si": 18, "O_O_bonds": 0}, "structure_from_the_learned_potentials": {"cell_angstrom": [10.5, 10.5, 28.0], "elements": "Si Si O O O Si O Si Si O O Si O O Si O O O O O O Si O O Si Si Si Si O O O Si O O O O Si O Si O O O O O Si O O O Si O O Si O Si O O Si O O O Si O Si O O O O O Si O Si O O O O Hf O Hf O Hf O O Hf O Hf Hf O O Hf O O O Hf O Hf O Hf O O O Hf O Hf O Hf Hf O Hf O O O O O O O O O O O O Hf O O O O Hf Hf O O Hf O O O Hf Hf Hf O Hf O O Hf O O O O O O Ti Ti O Ti Ti O O O O", "tags": "011011000100011110110110101111011001110111111100100100111010000011000100212111112222122221121212211111221112212111212121221212121222212221112211111111111111", "positions_angstrom": [[5.265, 9.789, 6.436], [7.455, 5.834, 9.465], [1.646, 8.187, 14.465], [4.364, 3.748, 6.84], [8.524, 5.199, 10.516], [1.463, 6.661, 14.959], [2.082, 4.79, 7.491], [4.171, 7.804, 8.449], [0.012, 1.104, 7.163], [2.774, 9.748, 12.611], [4.382, 6.175, 8.168], [0.307, 8.926, 6.171], [2.952, 1.602, 7.646], [9.475, 1.513, 13.759], [9.468, 8.921, 11.468], [9.377, 3.859, 15.384], [5.519, 1.899, 14.666], [5.263, 8.869, 7.813], [7.985, 2.664, 9.852], [8.97, 10.46, 11.367], [6.665, 4.502, 8.961], [1.413, 9.393, 13.411], [1.802, 2.935, 9.36], [0.81, 10.486, 6.274], [10.04, 0.602, 14.989], [8.231, 9.89, 6.408], [5.753, 8.563, 13.715], [5.17, 7.298, 11.096], [0.227, 5.992, 14.191], [7.23, 1.876, 17.053], [0.596, 0.721, 8.661], [10.0, 4.511, 14.081], [9.92, 2.95, 11.289], [3.448, 6.298, 5.8], [4.139, 8.991, 5.51], [8.58, 7.981, 12.435], [3.126, 0.673, 11.907], [5.724, 3.488, 11.188], [2.056, 1.378, 8.979], [0.981, 0.092, 14.414], [9.423, 8.274, 9.979], [9.192, 1.799, 18.754], [6.502, 6.907, 10.233], [6.376, 10.041, 13.849], [9.277, 3.819, 10.104], [2.162, 1.705, 12.695], [1.498, 8.148, 5.38], [10.365, 4.466, 8.967], [2.15, 2.992, 13.68], [6.758, 9.815, 5.749], [2.825, 8.132, 7.591], [6.385, 3.142, 9.749], [8.307, 6.558, 8.26], [2.994, 7.885, 5.983], [4.09, 7.908, 10.042], [2.79, 0.693, 10.285], [5.905, 1.029, 13.362], [8.932, 0.849, 6.8], [5.314, 8.497, 12.156], [9.318, 9.075, 5.482], [3.603, 5.219, 7.061], [0.397, 2.699, 7.052], [4.455, 2.186, 7.447], [5.073, 0.924, 6.61], [3.351, 3.838, 12.974], [0.41, 8.972, 12.211], [5.297, 2.321, 8.846], [10.45, 8.149, 7.589], [1.056, 3.74, 8.161], [4.701, 5.99, 11.934], [9.045, 8.014, 8.419], [8.076, 9.159, 7.841], [2.124, 5.72, 22.56], [2.409, 2.865, 15.308], [9.119, 5.72, 22.557], [9.097, 8.543, 16.74], [7.11, 1.748, 12.554], [3.983, 5.827, 18.554], [1.996, 7.088, 18.9], [7.527, 0.489, 18.477], [9.113, 2.91, 22.616], [2.118, 0.469, 22.566], [0.37, 1.761, 22.194], [0.374, 0.508, 20.611], [8.996, 3.189, 17.195], [9.126, 9.599, 21.097], [9.124, 0.471, 22.568], [0.37, 3.234, 20.808], [3.872, 7.009, 22.192], [4.409, 2.216, 17.477], [1.954, 1.816, 18.102], [5.621, 8.159, 22.62], [7.251, 5.844, 18.375], [5.617, 0.469, 22.553], [2.146, 8.428, 17.474], [7.379, 0.502, 20.61], [2.122, 4.347, 21.089], [9.106, 4.548, 18.874], [10.163, 1.414, 16.431], [0.633, 4.079, 17.223], [4.782, 6.227, 15.329], [4.141, 4.624, 16.768], [9.117, 4.345, 21.091], [7.357, 5.756, 20.61], [0.389, 5.772, 18.407], [3.724, 0.688, 18.503], [8.693, 5.009, 13.233], [5.614, 4.349, 21.093], [2.124, 2.912, 22.617], [9.148, 6.928, 18.117], [2.122, 8.162, 22.618], [0.435, 9.423, 17.109], [2.056, 9.902, 19.002], [5.622, 4.684, 19.019], [7.376, 8.48, 20.808], [3.752, 9.73, 17.14], [5.617, 5.717, 22.571], [9.134, 9.77, 18.888], [3.859, 0.5, 20.605], [1.025, 6.824, 16.555], [5.622, 9.591, 21.089], [5.614, 2.91, 22.617], [2.372, 4.53, 18.864], [3.872, 8.476, 20.8], [8.76, 7.183, 15.37], [3.866, 1.76, 22.186], [5.71, 3.123, 16.228], [3.868, 3.224, 20.792], [4.777, 8.328, 14.996], [7.371, 7.009, 22.194], [0.374, 8.48, 20.798], [0.376, 5.757, 20.605], [7.364, 3.23, 20.798], [0.274, 0.569, 18.38], [0.374, 7.013, 22.188], [2.123, 9.598, 21.091], [3.876, 5.753, 20.609], [5.462, 8.524, 17.344], [5.566, 4.552, 14.441], [9.099, 9.84, 15.208], [7.367, 1.763, 22.188], [9.126, 8.159, 22.62], [6.308, 6.717, 16.679], [7.287, 9.382, 17.148], [6.493, 7.08, 13.888], [4.674, 0.968, 12.277], [5.598, 10.201, 18.892], [8.324, 6.746, 13.722], [2.37, 3.37, 17.106], [0.713, 3.658, 13.474], [4.988, 4.349, 12.631], [8.844, 1.611, 12.08], [5.606, 7.327, 18.94], [7.263, 4.341, 16.987], [3.781, 7.194, 17.018], [2.873, 5.951, 14.748]]}, "structure_after_r2SCAN": {"cell_angstrom": [10.5, 10.5, 28.0], "elements": "Si Si O O O Si O Si Si O O Si O O Si O O O O O O Si O O Si Si Si Si O O O Si O O O O Si O Si O O O O O Si O O O Si O O Si O Si O O Si O O O Si O Si O O O O O Si O Si O O O O Hf O Hf O Hf O O Hf O Hf Hf O O Hf O O O Hf O Hf O Hf O O O Hf O Hf O Hf Hf O Hf O O O O O O O O O O O O Hf O O O O Hf Hf O O Hf O O O Hf Hf Hf O Hf O O Hf O O O O O O Ti Ti O Ti Ti O O O O", "tags": "011011000100011110110110101111011001110111111100100100111010000011000100212111112222122221121212211111221112212111212121221212121222212221112211111111111111", "positions_angstrom": [[5.265, 9.789, 6.436], [7.456, 5.829, 9.443], [1.782, 8.183, 14.431], [4.364, 3.748, 6.84], [8.511, 5.189, 10.497], [1.581, 6.605, 14.758], [2.082, 4.79, 7.491], [4.171, 7.804, 8.449], [0.012, 1.104, 7.163], [2.888, 9.676, 12.509], [4.382, 6.175, 8.168], [0.307, 8.926, 6.171], [2.952, 1.602, 7.646], [9.557, 1.515, 13.652], [9.577, 8.89, 11.42], [9.547, 3.867, 15.22], [5.575, 1.873, 14.493], [5.263, 8.869, 7.813], [8.032, 2.653, 9.746], [9.163, 10.443, 11.272], [6.665, 4.502, 8.961], [1.531, 9.338, 13.316], [1.803, 2.932, 9.363], [0.81, 10.486, 6.274], [10.126, 0.538, 14.812], [8.231, 9.89, 6.408], [5.887, 8.566, 13.583], [5.184, 7.303, 11.041], [0.354, 5.991, 13.931], [7.306, 1.846, 16.836], [0.596, 0.721, 8.661], [10.125, 4.499, 13.89], [9.958, 2.953, 11.215], [3.448, 6.298, 5.8], [4.139, 8.991, 5.51], [8.624, 8.008, 12.372], [3.222, 0.602, 11.808], [5.823, 3.451, 11.154], [2.056, 1.378, 8.979], [1.085, 0.069, 14.265], [9.491, 8.221, 9.956], [9.282, 1.753, 18.547], [6.5, 6.92, 10.167], [6.522, 10.033, 13.732], [9.278, 3.823, 10.061], [2.264, 1.64, 12.58], [1.498, 8.148, 5.38], [10.365, 4.466, 8.967], [2.243, 2.947, 13.526], [6.758, 9.815, 5.749], [2.825, 8.132, 7.591], [6.433, 3.115, 9.698], [8.307, 6.558, 8.26], [2.994, 7.885, 5.983], [4.058, 7.904, 10.036], [2.837, 0.637, 10.209], [5.998, 0.993, 13.215], [8.932, 0.849, 6.8], [5.423, 8.531, 12.041], [9.318, 9.075, 5.482], [3.603, 5.219, 7.061], [0.397, 2.699, 7.052], [4.455, 2.186, 7.447], [5.073, 0.924, 6.61], [3.44, 3.784, 12.823], [0.525, 8.847, 12.152], [5.297, 2.321, 8.846], [10.45, 8.149, 7.589], [1.056, 3.74, 8.161], [4.734, 6.015, 11.908], [9.045, 8.014, 8.419], [8.076, 9.159, 7.841], [2.221, 5.684, 22.318], [2.487, 2.828, 15.146], [9.217, 5.684, 22.315], [9.173, 8.5, 16.547], [7.198, 1.698, 12.401], [4.093, 5.806, 18.321], [2.103, 7.052, 18.661], [7.617, 0.46, 18.246], [9.21, 2.874, 22.374], [2.216, 0.433, 22.324], [0.468, 1.725, 21.952], [0.472, 0.472, 20.369], [9.086, 3.152, 16.988], [9.223, 9.562, 20.855], [9.222, 0.435, 22.326], [0.467, 3.198, 20.566], [3.969, 6.973, 21.95], [4.462, 2.212, 17.283], [2.039, 1.753, 17.905], [5.718, 8.123, 22.378], [7.354, 5.808, 18.145], [5.714, 0.433, 22.311], [2.239, 8.382, 17.222], [7.477, 0.466, 20.368], [2.22, 4.311, 20.847], [9.192, 4.51, 18.647], [10.224, 1.334, 16.254], [0.727, 3.988, 17.078], [4.892, 6.218, 15.132], [4.248, 4.615, 16.548], [9.214, 4.309, 20.849], [7.455, 5.72, 20.368], [0.487, 5.724, 18.178], [3.807, 0.645, 18.27], [8.789, 4.958, 13.078], [5.712, 4.313, 20.851], [2.221, 2.875, 22.375], [9.25, 6.894, 17.918], [2.219, 8.126, 22.376], [0.513, 9.352, 16.899], [2.154, 9.846, 18.762], [5.724, 4.639, 18.778], [7.473, 8.444, 20.566], [3.835, 9.71, 16.903], [5.714, 5.681, 22.329], [9.215, 9.723, 18.646], [3.957, 0.464, 20.363], [1.136, 6.694, 16.35], [5.72, 9.555, 20.847], [5.711, 2.874, 22.375], [2.49, 4.492, 18.635], [3.97, 8.44, 20.558], [8.88, 7.077, 15.222], [3.964, 1.724, 21.944], [5.796, 3.107, 16.045], [3.966, 3.188, 20.55], [4.902, 8.336, 14.852], [7.468, 6.973, 21.952], [0.472, 8.444, 20.556], [0.473, 5.721, 20.363], [7.461, 3.194, 20.556], [0.363, 0.516, 18.161], [0.472, 6.977, 21.946], [2.22, 9.561, 20.849], [3.973, 5.717, 20.367], [5.554, 8.517, 17.128], [5.7, 4.521, 14.293], [9.211, 9.746, 14.976], [7.464, 1.727, 21.946], [9.224, 8.123, 22.378], [6.414, 6.69, 16.482], [7.373, 9.364, 16.91], [6.579, 7.058, 13.743], [4.777, 0.887, 12.13], [5.688, 10.17, 18.655], [8.407, 6.688, 13.579], [2.476, 3.316, 16.946], [0.827, 3.634, 13.285], [5.063, 4.342, 12.532], [8.938, 1.583, 11.976], [5.688, 7.304, 18.722], [7.371, 4.31, 16.759], [3.884, 7.169, 16.79], [2.996, 5.925, 14.503]]}, "run_times": ["melt and quench of 2 cells with the learned potential PET-MAD, 64 runs (156 atoms): 2,020 to 5,730 s each on 4 vCPUs (AMD EPYC, Intel Xeon).", "r²SCAN relaxation, 128 runs (156 atoms): 102 to 724 s each on 16 vCPUs (AMD EPYC, Intel Xeon).", "HSE06 single point, 4 runs (156 atoms): 364 to 575 s each on 16 vCPUs (AMD EPYC)."]}